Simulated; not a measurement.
{"formula": "ZnMnTiS4", "space_group": "Imma", "property": "Bader charges", "method": {"name": "r²SCAN, with Bader's analysis of the density", "program": "our DFT code", "known_error": "In our tests on over 100 crystals, our DFT code's and VASP's mean charges of an element differed by 0.01 e in the median, and by about 0.3 e at most, in perchlorates, where our DFT code's match a calculation with all the electrons."}, "notes": ["A Bader charge is not an oxidation state: in a salt it's usually smaller, and in an alloy it also counts how the atoms share the space.", "Our own script averages the atoms' charges, and gives any maximum of the density on a bond between two like atoms of a non-metal or metalloid to those atoms.", "Electrons between the atoms, as in an electride, count as an atom's unless the density has a maximum there.", "The remaining notes are on the crystal's structure and ground state.", "Without a U, r²SCAN can turn an insulating sulfide or selenide with moments into a metal, as r²SCAN did GaV₄S₈ in our tests, though most such metals had no gap in HSE06 either.", "r²SCAN can give a metal moments that are too large, or that the real one lacks, and can choose the wrong order."], "caution": "The crystal's structure or ground state is in some doubt; see the notes after the results.", "values": {"mean_charges_e": {"Zn": 0.99, "Mn": 1.32, "Ti": 1.87, "S": -1.04}, "mean_basin_volumes_Å3": {"Zn": 13.4, "Mn": 10.6, "Ti": 9.1, "S": 24.8}}, "structure": {"cell": {"a": 7.11, "b": 7.142, "c": 10.411}, "sites": [["Zn", "4e", 0, 0.25, 0.6142], ["Mn", "4a", 0, 0, 0], ["Ti", "4c", 0.25, 0.25, 0.25], ["S", "8h", 0, 0.0126, 0.2495], ["S", "8i", 0.2372, 0.25, 0.0158]], "relaxed_in": "r²SCAN", "starting_structure": "a calculated one from the Alexandria database"}, "ground_state": {"method": "r²SCAN", "program": "our DFT code", "energy_above_hull_meV_per_atom": 54, "magnetic_order": "antiferromagnetic", "kind_of_order_is_decided_in_this_method": false}, "notes_on_the_results": {"notes": ["The remaining notes are on the crystal's structure and ground state.", "The magnetic order is undecided, since the lowest states are too close to rank with confidence."]}, "run_times": {"this_property": ["Our DFT code, r²SCAN single point with Bader charges (14 atoms, 7×7×7 k-mesh, spin-polarised): 53 s on 16 vCPUs (AMD EPYC)."]}}